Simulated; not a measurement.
{"property": "migration barrier, by several methods", "host": "CdTe", "host_structure": "zinc-blende", "defect": "interstitial S", "charge": 0, "unpaired_electrons": 0, "definition": "The highest point of the lowest path that was found on which the guest can travel without end in at least one direction, counted from the defect's lowest form (a form is a relaxed local minimum), at a fixed charge and spin. As for diffusion in equilibrium, the path needn't pass through that form, though a guest that starts there has to get out of it first. The guest may take a host atom's site while that atom stays beside it (within 3.3 Å for the lowest form, unless the path has a lower one, and about 4.7 Å on the way, or 0.3 Å more in the larger cell). It leaves out the energy to form the defect, and any trapping at others. That path is r²SCAN's, for travel in all three dimensions. A rough first look in r²SCAN tried the charges +2, 0 and −2. This one was taken as the lowest of those over part of the gap. It needn't be the stable one at a given Fermi level.", "in_every_method": "The structures are r²SCAN's, in fixed supercells on the host's r²SCAN lattice, and the other methods' values are at those. A method shares the doubts of those that it builds on. There is no zero-point, thermal or spin–orbit term, and the two functionals have no added dispersion term. The values are for supercells with no spin polarisation, and a state with opposite moments on two parts of the defect can be lower.", "check_against_measurements": "Only the two functionals were set against measurements of anything like this defect. The search can miss a lower form or path, which no later method would mend, and a measured barrier can include trapping or be along a harder direction.", "methods": [{"method": "r²SCAN", "program": "dft", "how": "Plane-wave PAW DFT, on the host's r²SCAN lattice, with the supercell fixed and all atoms free. Forms were relaxed from many starts and joined by climbing-image elastic bands, in r²SCAN at 420 eV, in 64 sites with 2×2×2 k-points. The search then went on from its low forms and hops in 128 sites with one mean-value k-point. In all it took 84 relaxations and 66 bands in r²SCAN. r²SCAN's barrier is from single points on the deciding structures, at 520 eV with 2×2×2 k-points. Those runs were made earlier, and aren't among the times below.", "known_error": "It missed 10 loosely measured barriers of interstitials, most in nitrides, by 0.43 eV on average (at worst 1.15 too low).", "doubts": ["Some of these results are doubtful; see the notes after them."], "barrier_eV": 0.37, "notes_on_the_results": {"doubts": ["The final single points moved r²SCAN's barrier by +0.14 eV, so it depends on the k-points, or on which electronic state a run finds."]}}, {"method": "HSE06", "program": "dft", "how": "r²SCAN's value, plus the change from r²SCAN to HSE06 in self-consistent single points, in 64 sites at 520 eV with 2×2×2 k-points.", "known_error": "With its own structures it did about as well as r²SCAN on those.", "barrier_eV": 0.41}, {"method": "RPA+ on r²SCAN's orbitals", "program": "dft", "how": "r²SCAN's value, plus the change from r²SCAN to exact exchange with random-phase correlation and a local short-range correction, evaluated once on r²SCAN's orbitals. That is for the whole cell of 64 sites at 500 eV, without the cores' correlation, at the one k-point (½, ½, 0).", "known_error": "It wasn't checked on this sort of defect, and was no nearer than r²SCAN to other guests' measured barriers. Another k-point moved its change by up to 0.24 eV in a test with a small gap, and by 0.03 or less in four others.", "barrier_eV": 0.44, "each_run_with_its_scf": ["86.1 minutes on 32 vCPUs, with 42 GiB", "88.8 minutes on 32 vCPUs, with 42 GiB"]}, {"method": "RPA+ on HSE06's orbitals", "program": "dft", "how": "HSE06's value, plus the change from HSE06 to exact exchange with random-phase correlation and a local short-range correction, evaluated once on HSE06's orbitals. That is for the whole cell of 64 sites at 500 eV, without the cores' correlation, at the one k-point (½, ½, 0).", "known_error": "It wasn't checked on this sort of defect, and was no nearer than r²SCAN to other guests' measured barriers. Other k-points moved its change by up to 0.05 eV in five hops in Si and Ge.", "barrier_eV": 0.42, "each_run_with_its_scf": ["113.5 minutes on 60 vCPUs, with 51 GiB", "128.0 minutes on 60 vCPUs, with 51 GiB"]}, {"method": "CCSD(T) embedded in RPA+", "program": "dft", "how": "The value in RPA+ on HSE06's orbitals, plus the change when coupled cluster with singles, doubles and perturbative triples replaces it for a region around the defect, in the same cell and at the same k-point. It keeps about 8 to 11 virtual natural orbitals for each occupied one, with an MP2 correction for more. The rest of the crystal stays in RPA+.", "known_error": "It wasn't checked on this sort of defect, and was no nearer than r²SCAN to other guests' measured barriers. A larger region or more virtual orbitals moved it by up to 0.03 eV in five simple closed-shell hops.", "why_null": "It wasn't run, since a region of whole shells, with all the nearest neighbours of the atoms that change, would have over about 48 occupied orbitals, the limit that was set for these machines' memory.", "barrier_eV": null}], "structures": {"about": "r²SCAN's places in the smaller cell, in Å, of the atoms near the change, at the minimum and then at the saddle, where like atoms are paired by nearness. The saddle needn't lie beside the minimum, so the arrows needn't show a single hop, and an atom's periodic image may be nearer to the guest than the place that is shown.", "unit_cell_ang": [[6.557, 0.0, 0.0], [0.0, 6.557, 0.0], [0.0, 0.0, 6.557]], "supercell_ang": [[0.0, 0.0, 13.115], [13.115, 0.0, 0.0], [0.0, 13.115, 0.0]], "atoms": ["S 0.00 0.00 0.00 → 0.30 -0.37 -1.10", "Te 0.00 2.15 1.10 → 0.21 1.54 0.80", "Cd 2.15 -0.57 -1.19 → 2.70 -0.36 -1.09", "Cd -1.30 -0.72 2.16 → -1.28 -0.35 2.25", "Te 0.44 -2.15 -2.85 → 0.22 -2.27 -3.00", "Cd 2.36 3.06 2.28 → 2.18 2.97 2.24", "Cd -1.31 3.26 -1.15 → -1.28 2.98 -1.08"]}, "run_times": ["r²SCAN single point, in the DFT code, 2 runs (65 atoms): 57 to 63 s each on 16 vCPUs (AMD EPYC).", "HSE06 single point, in the DFT code, 2 runs (65 atoms): 444 to 445 s each on 16 vCPUs (AMD EPYC).", "RPA+ single point on r²SCAN's orbitals, in the DFT code, 2 runs (65 atoms): 5,165 to 5,326 s each on 32 vCPUs (Intel Xeon).", "RPA+ single point on HSE06's orbitals, in the DFT code, 2 runs (65 atoms): 6,813 to 7,681 s each on 60 vCPUs (Intel Xeon)."]}